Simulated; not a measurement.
{"material": "amorphous Si₀.₈Al₀.₂O₁.₃₈N₀.₃₅ on 4H-SiC", "family": "amorphous insulators on GaN and silicon carbide", "design": {"channel": "4H-SiC", "host": "Si", "guest": "Al", "share": 0.2, "nitrogen": 0.2}, "what": "one periodic stack of amorphous Si₀.₈Al₀.₂O₁.₃₈N₀.₃₅ and 4H-SiC(0001), with two interfaces", "formula": "Al8C120H24N16O64Si152", "method": "Quenched from the melt with the learned potential PET-MAD, and partly relaxed in r²SCAN with the channel's inner planes held. The barriers use this stack's line-up, HSE06 edges for the channel, and dielectric-dependent PBE0 edges for the vibrating glass. The channel is two mirrored halves, whose backs are capped with hydrogen and face each other across a gap.", "check_against_measurements": {"summary": "Barriers for holes were compared with 18 photoemission values from three groups, mostly of simple oxides on GaN. A change of insulator within one group's values was 0.63 eV off, against 1.03 eV for predicting no change, but among the metal oxides alone it was hardly better than predicting no change. Barriers for electrons failed the same check (1.6 eV off, no better than no change), and oxynitrides, the interface's own dipole and the other properties are unchecked.", "properties": {"barrier for holes": {"bar": "missed, with an error in a change of 0.63 eV, where 0.5 was allowed and predicting no change gives 1.03", "least_change_taken_as_resolved": "0.65 eV"}}, "failed": {"barrier for electrons": "an error in a change of 1.63 eV, against a bar of 0.50 and 1.60 for predicting no change"}}, "known_limit": "Against 12 measured cases on GaN and SiC, ten of this method's conduction edges were within about 0.8 eV, as often high as low. MgO's was about 3 eV too low, and that of an oxide of Al and Ti 1.5 eV too high. So a change in the barrier for electrons between insulators was no better than predicting none.", "caveats": ["By our own rule, a cell is partly crystallised if its cations' strongest Bragg peak is over half a perfect crystal's. Glassy ones have 0.15 to 0.4 of it, and some lie between.", "The hybrid's gaps of these glasses can miss those of real films by about 2 eV either way. Silica's is 9.9 eV against a measured 8.9 (Afanas'ev and Stesmans, 2000), and MgO's barriers on GaN are 2.3 eV for holes and 0.1 for electrons, against a measured 1.2 and 2.8 (Supardan and colleagues, 2019)."], "against_photoemission": "This very pair wasn't compared. In the check's SiO₂ on 4H-SiC, the insulator's conduction edge over the channel's valence edge is 0.13 eV above one group's measured value, and the barrier for holes is 0.88 eV above one group's measured value. Nitrogen moves the valence edge, and this design may miss by another amount.", "quench_ps": 13.8, "partly_crystallised": false, "strongest_bragg_peak_of_the_cations": 0.231, "barriers_ev": {"electrons": 2.993, "holes": 1.351}, "r2scan_gap_at_one_k_point_ev": 0.644, "largest_force_left_ev_angstrom": 0.087, "structure_from_learned_potential": {"lattice_angstrom": [[9.228, 5.328, 0.0], [-9.228, 5.328, 0.0], [0.0, 0.0, 44.619]], "sites_fractional": [["Si", 0.0124, 0.5039, 0.6135], ["Si", 0.1803, 0.8475, 0.6163], ["Si", 0.9986, 0.0018, 0.6147], ["Si", 0.1593, 0.3264, 0.6147], ["Si", 0.3399, 0.6735, 0.6151], ["Si", 0.3311, 0.1713, 0.6114], ["Si", 0.5012, 0.4915, 0.6173], ["Si", 0.6676, 0.8352, 0.6146], ["Si", 0.506, 0.0103, 0.6111], ["Si", 0.6791, 0.3419, 0.6158], ["Si", 0.8378, 0.6762, 0.615], ["Si", 0.8346, 0.1686, 0.6119], ["C", 0.1742, 0.6752, 0.601], ["C", 0.3371, 0.0068, 0.5987], ["C", 0.1624, 0.166, 0.5987], ["C", 0.3338, 0.4981, 0.6037], ["C", 0.5041, 0.8381, 0.6002], ["C", 0.5072, 0.3344, 0.6005], ["C", 0.6647, 0.6645, 0.6016], ["C", 0.8327, 0.9995, 0.5992], ["C", 0.6735, 0.1759, 0.5993], ["C", 0.8426, 0.5088, 0.602], ["C", 0.0064, 0.8385, 0.6016], ["C", 0.0018, 0.3352, 0.5986], ["Si", 0.1681, 0.6686, 0.5582], ["Si", 0.333, 0.0006, 0.5571], ["Si", 0.1648, 0.1661, 0.5571], ["Si", 0.3334, 0.4993, 0.559], ["Si", 0.5008, 0.8337, 0.5577], ["Si", 0.5021, 0.3339, 0.5579], ["Si", 0.6657, 0.6657, 0.5584], ["Si", 0.8332, 0.9995, 0.5574], ["Si", 0.6679, 0.169, 0.5572], ["Si", 0.8349, 0.5017, 0.5583], ["Si", 0.0015, 0.8344, 0.5584], ["Si", 0.0006, 0.3335, 0.5571], ["C", 0.1667, 0.5, 0.5438], ["C", 0.3333, 0.8333, 0.5438], ["C", 0.1667, 1.0, 0.5438], ["C", 0.3333, 0.3333, 0.5438], ["C", 0.5, 0.6667, 0.5438], ["C", 0.5, 0.1667, 0.5438], ["C", 0.6667, 0.5, 0.5438], ["C", 0.8333, 0.8333, 0.5438], ["C", 0.6667, 1.0, 0.5438], ["C", 0.8333, 0.3333, 0.5438], ["C", 0.0, 0.6667, 0.5438], ["C", 0.0, 0.1667, 0.5438], ["Si", 0.1667, 0.5, 0.5013], ["Si", 0.3333, 0.8333, 0.5013], ["Si", 0.1667, 1.0, 0.5013], ["Si", 0.3333, 0.3333, 0.5013], ["Si", 0.5, 0.6667, 0.5013], ["Si", 0.5, 0.1667, 0.5013], ["Si", 0.6667, 0.5, 0.5013], ["Si", 0.8333, 0.8333, 0.5013], ["Si", 0.6667, 1.0, 0.5013], ["Si", 0.8333, 0.3333, 0.5013], ["Si", 0.0, 0.6667, 0.5013], ["Si", 0.0, 0.1667, 0.5013], ["C", 0.1667, 0.6667, 0.4872], ["C", 0.3333, 0.0, 0.4872], ["C", 0.1667, 0.1667, 0.4872], ["C", 0.3333, 0.5, 0.4872], ["C", 0.5, 0.8333, 0.4872], ["C", 0.5, 0.3333, 0.4872], ["C", 0.6667, 0.6667, 0.4872], ["C", 0.8333, 0.0, 0.4872], ["C", 0.6667, 0.1667, 0.4872], ["C", 0.8333, 0.5, 0.4872], ["C", 0.0, 0.8333, 0.4872], ["C", 0.0, 0.3333, 0.4872], ["Si", 0.1667, 0.6667, 0.4449], ["Si", 0.3333, 0.0, 0.4449], ["Si", 0.1667, 0.1667, 0.4449], ["Si", 0.3333, 0.5, 0.4449], ["Si", 0.5, 0.8333, 0.4449], ["Si", 0.5, 0.3333, 0.4449], ["Si", 0.6667, 0.6667, 0.4449], ["Si", 0.8333, 0.0, 0.4449], ["Si", 0.6667, 0.1667, 0.4449], ["Si", 0.8333, 0.5, 0.4449], ["Si", 0.0, 0.8333, 0.4449], ["Si", 0.0, 0.3333, 0.4449], ["C", 1.0, 0.5, 0.4309], ["C", 0.1667, 0.8333, 0.4309], ["C", 0.0, 0.0, 0.4309], ["C", 0.1667, 0.3333, 0.4309], ["C", 0.3333, 0.6667, 0.4309], ["C", 0.3333, 0.1667, 0.4309], ["C", 0.5, 0.5, 0.4309], ["C", 0.6667, 0.8333, 0.4309], ["C", 0.5, 1.0, 0.4309], ["C", 0.6667, 0.3333, 0.4309], ["C", 0.8333, 0.6667, 0.4309], ["C", 0.8333, 0.1667, 0.4309], ["Si", 1.0, 0.5, 0.3885], ["Si", 0.1667, 0.8333, 0.3885], ["Si", 0.0, 0.0, 0.3885], ["Si", 0.1667, 0.3333, 0.3885], ["Si", 0.3333, 0.6667, 0.3885], ["Si", 0.3333, 0.1667, 0.3885], ["Si", 0.5, 0.5, 0.3885], ["Si", 0.6667, 0.8333, 0.3885], ["Si", 0.5, 1.0, 0.3885], ["Si", 0.6667, 0.3333, 0.3885], ["Si", 0.8333, 0.6667, 0.3885], ["Si", 0.8333, 0.1667, 0.3885], ["C", 0.1667, 0.6667, 0.3743], ["C", 0.3333, 0.0, 0.3743], ["C", 0.1667, 0.1667, 0.3743], ["C", 0.3333, 0.5, 0.3743], ["C", 0.5, 0.8333, 0.3743], ["C", 0.5, 0.3333, 0.3743], ["C", 0.6667, 0.6667, 0.3743], ["C", 0.8333, 0.0, 0.3743], ["C", 0.6667, 0.1667, 0.3743], ["C", 0.8333, 0.5, 0.3743], ["C", 0.0, 0.8333, 0.3743], ["C", 0.0, 0.3333, 0.3743], ["H", 0.1667, 0.6667, 0.3503], ["H", 0.3333, 0.0, 0.3503], ["H", 0.1667, 0.1667, 0.3503], ["H", 0.3333, 0.5, 0.3503], ["H", 0.5, 0.8333, 0.3503], ["H", 0.5, 0.3333, 0.3503], ["H", 0.6667, 0.6667, 0.3503], ["H", 0.8333, 0.0, 0.3503], ["H", 0.6667, 0.1667, 0.3503], ["H", 0.8333, 0.5, 0.3503], ["H", 0.0, 0.8333, 0.3503], ["H", 0.0, 0.3333, 0.3503], ["Si", 0.0013, 0.5048, 0.0003], ["Si", 0.1664, 0.8368, 0.0036], ["Si", 0.9974, 0.0058, 0.0009], ["Si", 0.164, 0.3315, 0.9985], ["Si", 0.3229, 0.6702, 0.9989], ["Si", 0.3272, 0.1666, 0.0012], ["Si", 0.4909, 0.504, 0.9997], ["Si", 0.6632, 0.8336, 0.9981], ["Si", 0.4931, 0.013, 0.9963], ["Si", 0.6739, 0.3353, 0.9992], ["Si", 0.8303, 0.6684, 0.0078], ["Si", 0.8329, 0.1672, 0.9985], ["C", 0.1627, 0.6684, 0.0162], ["C", 0.3317, 0.0044, 0.0154], ["C", 0.1631, 0.1673, 0.0152], ["C", 0.3262, 0.5025, 0.0138], ["C", 0.4962, 0.8386, 0.0103], ["C", 0.5009, 0.3369, 0.0112], ["C", 0.6618, 0.667, 0.0142], ["C", 0.8286, 0.9985, 0.0136], ["C", 0.6647, 0.1663, 0.0132], ["C", 0.8332, 0.5028, 0.0149], ["C", 0.9967, 0.8374, 0.0143], ["C", 0.9981, 0.3349, 0.0132], ["Si", 0.1666, 0.6661, 0.0573], ["Si", 0.3343, 0.001, 0.057], ["Si", 0.1658, 0.1669, 0.0569], ["Si", 0.3312, 0.5003, 0.0561], ["Si", 0.4995, 0.8353, 0.0549], ["Si", 0.5003, 0.3339, 0.0556], ["Si", 0.6652, 0.6667, 0.0573], ["Si", 0.8321, 0.0001, 0.0562], ["Si", 0.6658, 0.1657, 0.0558], ["Si", 0.8333, 0.4996, 0.0575], ["Si", 0.9999, 0.8348, 0.0576], ["Si", 0.0001, 0.3337, 0.0558], ["C", 0.1667, 0.5, 0.0704], ["C", 0.3333, 0.8333, 0.0704], ["C", 0.1667, 1.0, 0.0704], ["C", 0.3333, 0.3333, 0.0704], ["C", 0.5, 0.6667, 0.0704], ["C", 0.5, 0.1667, 0.0704], ["C", 0.6667, 0.5, 0.0704], ["C", 0.8333, 0.8333, 0.0704], ["C", 0.6667, 1.0, 0.0704], ["C", 0.8333, 0.3333, 0.0704], ["C", 0.0, 0.6667, 0.0704], ["C", 0.0, 0.1667, 0.0704], ["Si", 0.1667, 0.5, 0.1129], ["Si", 0.3333, 0.8333, 0.1129], ["Si", 0.1667, 1.0, 0.1129], ["Si", 0.3333, 0.3333, 0.1129], ["Si", 0.5, 0.6667, 0.1129], ["Si", 0.5, 0.1667, 0.1129], ["Si", 0.6667, 0.5, 0.1129], ["Si", 0.8333, 0.8333, 0.1129], ["Si", 0.6667, 1.0, 0.1129], ["Si", 0.8333, 0.3333, 0.1129], ["Si", 0.0, 0.6667, 0.1129], ["Si", 0.0, 0.1667, 0.1129], ["C", 0.1667, 0.6667, 0.127], ["C", 0.3333, 0.0, 0.127], ["C", 0.1667, 0.1667, 0.127], ["C", 0.3333, 0.5, 0.127], ["C", 0.5, 0.8333, 0.127], ["C", 0.5, 0.3333, 0.127], ["C", 0.6667, 0.6667, 0.127], ["C", 0.8333, 0.0, 0.127], ["C", 0.6667, 0.1667, 0.127], ["C", 0.8333, 0.5, 0.127], ["C", 0.0, 0.8333, 0.127], ["C", 0.0, 0.3333, 0.127], ["Si", 0.1667, 0.6667, 0.1693], ["Si", 0.3333, 0.0, 0.1693], ["Si", 0.1667, 0.1667, 0.1693], ["Si", 0.3333, 0.5, 0.1693], ["Si", 0.5, 0.8333, 0.1693], ["Si", 0.5, 0.3333, 0.1693], ["Si", 0.6667, 0.6667, 0.1693], ["Si", 0.8333, 0.0, 0.1693], ["Si", 0.6667, 0.1667, 0.1693], ["Si", 0.8333, 0.5, 0.1693], ["Si", 0.0, 0.8333, 0.1693], ["Si", 0.0, 0.3333, 0.1693], ["C", 1.0, 0.5, 0.1833], ["C", 0.1667, 0.8333, 0.1833], ["C", 0.0, 0.0, 0.1833], ["C", 0.1667, 0.3333, 0.1833], ["C", 0.3333, 0.6667, 0.1833], ["C", 0.3333, 0.1667, 0.1833], ["C", 0.5, 0.5, 0.1833], ["C", 0.6667, 0.8333, 0.1833], ["C", 0.5, 1.0, 0.1833], ["C", 0.6667, 0.3333, 0.1833], ["C", 0.8333, 0.6667, 0.1833], ["C", 0.8333, 0.1667, 0.1833], ["Si", 1.0, 0.5, 0.2257], ["Si", 0.1667, 0.8333, 0.2257], ["Si", 0.0, 0.0, 0.2257], ["Si", 0.1667, 0.3333, 0.2257], ["Si", 0.3333, 0.6667, 0.2257], ["Si", 0.3333, 0.1667, 0.2257], ["Si", 0.5, 0.5, 0.2257], ["Si", 0.6667, 0.8333, 0.2257], ["Si", 0.5, 1.0, 0.2257], ["Si", 0.6667, 0.3333, 0.2257], ["Si", 0.8333, 0.6667, 0.2257], ["Si", 0.8333, 0.1667, 0.2257], ["C", 0.1667, 0.6667, 0.2399], ["C", 0.3333, 0.0, 0.2399], ["C", 0.1667, 0.1667, 0.2399], ["C", 0.3333, 0.5, 0.2399], ["C", 0.5, 0.8333, 0.2399], ["C", 0.5, 0.3333, 0.2399], ["C", 0.6667, 0.6667, 0.2399], ["C", 0.8333, 0.0, 0.2399], ["C", 0.6667, 0.1667, 0.2399], ["C", 0.8333, 0.5, 0.2399], ["C", 0.0, 0.8333, 0.2399], ["C", 0.0, 0.3333, 0.2399], ["H", 0.1667, 0.6667, 0.2638], ["H", 0.3333, 0.0, 0.2638], ["H", 0.1667, 0.1667, 0.2638], ["H", 0.3333, 0.5, 0.2638], ["H", 0.5, 0.8333, 0.2638], ["H", 0.5, 0.3333, 0.2638], ["H", 0.6667, 0.6667, 0.2638], ["H", 0.8333, 0.0, 0.2638], ["H", 0.6667, 0.1667, 0.2638], ["H", 0.8333, 0.5, 0.2638], ["H", 0.0, 0.8333, 0.2638], ["H", 0.0, 0.3333, 0.2638], ["O", 0.8402, 0.1683, 0.6485], ["O", 0.5361, 0.6464, 0.8091], ["O", 0.5926, 0.5653, 0.7528], ["Si", 0.36, 0.7323, 0.6863], ["N", 0.8078, 0.5179, 0.9187], ["N", 0.9534, 0.7972, 0.8802], ["Si", 0.1413, 0.4536, 0.7658], ["Si", 0.8572, 0.4189, 0.9401], ["N", 0.6667, 0.4155, 0.7123], ["Si", 0.0562, 0.5046, 0.6849], ["Si", 0.9697, 0.1543, 0.6653], ["N", 0.6743, 0.8115, 0.96], ["Si", 0.8395, 0.8953, 0.9417], ["Si", 0.8775, 0.2392, 0.7226], ["N", 0.0063, 0.5283, 0.962], ["O", 0.4214, 0.9002, 0.6948], ["O", 0.4403, 0.6872, 0.9171], ["Si", 0.4217, 0.1357, 0.9349], ["Si", 0.2948, 0.7578, 0.7818], ["Si", 0.5596, 0.5636, 0.8386], ["N", 0.2935, 0.4629, 0.7518], ["O", 0.4454, 0.3981, 0.8318], ["O", 0.0169, 0.3239, 0.8647], ["Al", 0.1686, 0.1626, 0.9409], ["O", 0.7283, 0.6098, 0.8416], ["Si", 0.782, 0.4424, 0.685], ["O", 0.5117, 0.6385, 0.8642], ["N", 0.7949, 0.2028, 0.8], ["O", 0.6773, 0.8318, 0.6519], ["O", 0.2485, 0.0624, 0.9168], ["O", 0.1029, 0.389, 0.8004], ["Si", 0.9316, 0.6957, 0.9113], ["O", 0.2499, 0.7121, 0.8164], ["Al", 0.6757, 0.2381, 0.7742], ["O", 0.6149, 0.595, 0.9163], ["O", 0.9235, 0.1456, 0.7006], ["O", 0.2913, 0.6805, 0.9629], ["O", 0.0795, 0.877, 0.7117], ["O", 0.5079, 0.3188, 0.9354], ["O", 0.1842, 0.6733, 0.6949], ["O", 0.9871, 0.1024, 0.8008], ["O", 0.5132, 0.0345, 0.6468], ["O", 0.1895, 0.209, 0.8544], ["O", 0.7253, 0.3398, 0.9648], ["O", 0.0455, 0.492, 0.6489], ["Si", 0.3006, 0.4644, 0.7141], ["Si", 0.9315, 0.8264, 0.7296], ["Al", 0.1613, 0.8991, 0.8911], ["O", 0.4123, 0.6362, 0.7043], ["O", 0.4038, 0.1543, 0.8552], ["O", 0.8243, 0.9875, 0.9157], ["Si", 0.6614, 0.1142, 0.8255], ["O", 0.8455, 0.1606, 0.9629], ["Al", 0.5582, 0.2165, 0.7202], ["O", 0.6021, 0.9382, 0.8288], ["N", 0.982, 0.5889, 0.8477], ["O", 0.9509, 0.8321, 0.8179], ["O", 0.9658, 0.925, 0.7591], ["O", 0.3036, 0.1507, 0.9648], ["O", 0.7084, 0.1819, 0.7335], ["O", 0.499, 0.4509, 0.6537], ["Si", 0.406, 0.2938, 0.6736], ["Si", 0.6256, 0.45, 0.9141], ["O", 0.1204, 0.286, 0.6508], ["O", 0.819, 0.8297, 0.7036], ["Si", 0.3738, 0.6048, 0.8849], ["O", 0.7485, 0.8743, 0.7909], ["N", 0.6987, 0.2241, 0.856], ["O", 0.5098, 0.1201, 0.9054], ["O", 0.2242, 0.8636, 0.8586], ["Al", 0.0938, 0.7763, 0.6843], ["O", 0.9936, 0.013, 0.9629], ["Si", 0.7089, 0.5166, 0.7457], ["O", 0.1654, 0.8323, 0.9678], ["Si", 0.3258, 0.2219, 0.8336], ["N", 0.4368, 0.1606, 0.6891], ["N", 0.2169, 0.8826, 0.6544], ["O", 0.4857, 0.1702, 0.7558], ["Si", 0.3773, 0.0788, 0.7848], ["N", 0.983, 0.3006, 0.7531], ["O", 0.4756, 0.5345, 0.9646], ["Al", 0.4658, 0.5985, 0.7685], ["O", 0.1657, 0.6182, 0.7631], ["O", 0.2597, 0.6434, 0.8708], ["O", 0.5354, 0.1186, 0.8038], ["O", 0.3369, 0.3469, 0.6997], ["N", 0.2843, 0.1419, 0.8008], ["Si", 0.9058, 0.7103, 0.8461], ["O", 0.9422, 0.5926, 0.6839], ["Si", 0.9595, 0.2326, 0.7906], ["Si", 0.5454, 0.6611, 0.9392], ["O", 0.2965, 0.9081, 0.775], ["O", 0.1438, 0.4302, 0.6997], ["O", 0.5932, 0.3822, 0.881], ["O", 0.4754, 0.0527, 0.961], ["O", 0.8759, 0.3166, 0.9157], ["Si", 0.5879, 0.8246, 0.8023], ["O", 0.8367, 0.7073, 0.6518], ["O", 0.8907, 0.3684, 0.6978], ["O", 0.8891, 0.7767, 0.9381], ["O", 0.7263, 0.419, 0.7711], ["N", 0.4616, 0.7746, 0.7749], ["Si", 0.8217, 0.8403, 0.6675], ["O", 0.2849, 0.4319, 0.8906], ["O", 0.0765, 0.2014, 0.9104], ["N", 0.9688, 0.9991, 0.6541], ["O", 0.3068, 0.1846, 0.6469], ["O", 0.7114, 0.367, 0.653], ["N", 0.1076, 0.7299, 0.9154], ["Al", 0.8959, 0.3873, 0.8583], ["Si", 0.9209, 0.9307, 0.7937], ["Si", 0.387, 0.0011, 0.671], ["O", 0.8646, 0.6614, 0.7406], ["Si", 0.1398, 0.2926, 0.8776], ["O", 0.1686, 0.3056, 0.9631], ["Si", 0.1759, 0.7005, 0.8486], ["Si", 0.1506, 0.6922, 0.949], ["O", 0.3566, 0.6922, 0.6514], ["Si", 0.5506, 0.2143, 0.8741], ["Al", 0.8989, 0.1708, 0.925]]}, "structure_after_r2scan": {"lattice_angstrom": [[9.228, 5.328, 0.0], [-9.228, 5.328, 0.0], [0.0, 0.0, 44.619]], "sites_fractional": [["Si", 0.0114, 0.5002, 0.6135], ["Si", 0.1793, 0.8437, 0.6161], ["Si", 0.9983, 0.9988, 0.6144], ["Si", 0.1588, 0.3236, 0.6146], ["Si", 0.3391, 0.6698, 0.6152], ["Si", 0.331, 0.1685, 0.6114], ["Si", 0.5009, 0.4884, 0.6173], ["Si", 0.6676, 0.8321, 0.6146], ["Si", 0.505, 0.0063, 0.6113], ["Si", 0.6779, 0.338, 0.6156], ["Si", 0.8375, 0.6729, 0.6147], ["Si", 0.834, 0.1655, 0.6119], ["C", 0.1734, 0.6716, 0.601], ["C", 0.3368, 0.0041, 0.5987], ["C", 0.1627, 0.1636, 0.5986], ["C", 0.3337, 0.4957, 0.6036], ["C", 0.5036, 0.835, 0.6003], ["C", 0.5066, 0.3317, 0.6003], ["C", 0.6644, 0.6617, 0.6015], ["C", 0.8322, 0.9971, 0.5991], ["C", 0.6724, 0.1721, 0.5993], ["C", 0.842, 0.5059, 0.602], ["C", 0.0059, 0.8356, 0.6013], ["C", 0.0009, 0.3322, 0.5985], ["Si", 0.1679, 0.6681, 0.5583], ["Si", 0.3331, 0.0003, 0.5572], ["Si", 0.1647, 0.1656, 0.5572], ["Si", 0.3332, 0.4988, 0.5591], ["Si", 0.5008, 0.8333, 0.5578], ["Si", 0.502, 0.3333, 0.558], ["Si", 0.6654, 0.6651, 0.5585], ["Si", 0.833, 0.9992, 0.5575], ["Si", 0.6677, 0.1684, 0.5573], ["Si", 0.8349, 0.5013, 0.5584], ["Si", 0.0016, 0.8341, 0.5584], ["Si", 0.0004, 0.3331, 0.5572], ["C", 0.1667, 0.5, 0.5438], ["C", 0.3333, 0.8333, 0.5438], ["C", 0.1667, 1.0, 0.5438], ["C", 0.3333, 0.3333, 0.5438], ["C", 0.5, 0.6667, 0.5438], ["C", 0.5, 0.1667, 0.5438], ["C", 0.6667, 0.5, 0.5438], ["C", 0.8333, 0.8333, 0.5438], ["C", 0.6667, 1.0, 0.5438], ["C", 0.8333, 0.3333, 0.5438], ["C", 0.0, 0.6667, 0.5438], ["C", 0.0, 0.1667, 0.5438], ["Si", 0.1667, 0.5, 0.5013], ["Si", 0.3333, 0.8333, 0.5013], ["Si", 0.1667, 1.0, 0.5013], ["Si", 0.3333, 0.3333, 0.5013], ["Si", 0.5, 0.6667, 0.5013], ["Si", 0.5, 0.1667, 0.5013], ["Si", 0.6667, 0.5, 0.5013], ["Si", 0.8333, 0.8333, 0.5013], ["Si", 0.6667, 1.0, 0.5013], ["Si", 0.8333, 0.3333, 0.5013], ["Si", 0.0, 0.6667, 0.5013], ["Si", 0.0, 0.1667, 0.5013], ["C", 0.1667, 0.6667, 0.4872], ["C", 0.3333, 0.0, 0.4872], ["C", 0.1667, 0.1667, 0.4872], ["C", 0.3333, 0.5, 0.4872], ["C", 0.5, 0.8333, 0.4872], ["C", 0.5, 0.3333, 0.4872], ["C", 0.6667, 0.6667, 0.4872], ["C", 0.8333, 0.0, 0.4872], ["C", 0.6667, 0.1667, 0.4872], ["C", 0.8333, 0.5, 0.4872], ["C", 0.0, 0.8333, 0.4872], ["C", 0.0, 0.3333, 0.4872], ["Si", 0.1667, 0.6667, 0.4449], ["Si", 0.3333, 0.0, 0.4449], ["Si", 0.1667, 0.1667, 0.4449], ["Si", 0.3333, 0.5, 0.4449], ["Si", 0.5, 0.8333, 0.4449], ["Si", 0.5, 0.3333, 0.4449], ["Si", 0.6667, 0.6667, 0.4449], ["Si", 0.8333, 0.0, 0.4449], ["Si", 0.6667, 0.1667, 0.4449], ["Si", 0.8333, 0.5, 0.4449], ["Si", 0.0, 0.8333, 0.4449], ["Si", 0.0, 0.3333, 0.4449], ["C", 1.0, 0.5, 0.4309], ["C", 0.1667, 0.8333, 0.4309], ["C", 0.0, 0.0, 0.4309], ["C", 0.1667, 0.3333, 0.4309], ["C", 0.3333, 0.6667, 0.4309], ["C", 0.3333, 0.1667, 0.4309], ["C", 0.5, 0.5, 0.4309], ["C", 0.6667, 0.8333, 0.4309], ["C", 0.5, 1.0, 0.4309], ["C", 0.6667, 0.3333, 0.4309], ["C", 0.8333, 0.6667, 0.4309], ["C", 0.8333, 0.1667, 0.4309], ["Si", 1.0, 0.5, 0.3885], ["Si", 0.1667, 0.8333, 0.3885], ["Si", 0.0, 0.0, 0.3885], ["Si", 0.1667, 0.3333, 0.3885], ["Si", 0.3333, 0.6667, 0.3885], ["Si", 0.3333, 0.1667, 0.3885], ["Si", 0.5, 0.5, 0.3885], ["Si", 0.6667, 0.8333, 0.3885], ["Si", 0.5, 1.0, 0.3885], ["Si", 0.6667, 0.3333, 0.3885], ["Si", 0.8333, 0.6667, 0.3885], ["Si", 0.8333, 0.1667, 0.3885], ["C", 0.1667, 0.6667, 0.3743], ["C", 0.3333, 0.0, 0.3743], ["C", 0.1667, 0.1667, 0.3743], ["C", 0.3333, 0.5, 0.3743], ["C", 0.5, 0.8333, 0.3743], ["C", 0.5, 0.3333, 0.3743], ["C", 0.6667, 0.6667, 0.3743], ["C", 0.8333, 0.0, 0.3743], ["C", 0.6667, 0.1667, 0.3743], ["C", 0.8333, 0.5, 0.3743], ["C", 0.0, 0.8333, 0.3743], ["C", 0.0, 0.3333, 0.3743], ["H", 0.1667, 0.6667, 0.3503], ["H", 0.3333, 0.0, 0.3503], ["H", 0.1667, 0.1667, 0.3503], ["H", 0.3333, 0.5, 0.3503], ["H", 0.5, 0.8333, 0.3503], ["H", 0.5, 0.3333, 0.3503], ["H", 0.6667, 0.6667, 0.3503], ["H", 0.8333, 0.0, 0.3503], ["H", 0.6667, 0.1667, 0.3503], ["H", 0.8333, 0.5, 0.3503], ["H", 0.0, 0.8333, 0.3503], ["H", 0.0, 0.3333, 0.3503], ["Si", 0.0016, 0.5022, 0.0003], ["Si", 0.1667, 0.8345, 0.0033], ["Si", 0.9973, 0.0031, 0.0007], ["Si", 0.1643, 0.329, 0.9983], ["Si", 0.3236, 0.6679, 0.9989], ["Si", 0.3275, 0.1639, 0.001], ["Si", 0.4909, 0.5012, 0.9997], ["Si", 0.6634, 0.8306, 0.9978], ["Si", 0.493, 0.0098, 0.9966], ["Si", 0.6738, 0.3323, 0.999], ["Si", 0.8304, 0.6662, 0.0071], ["Si", 0.8325, 0.1643, 0.9984], ["C", 0.1632, 0.6665, 0.0162], ["C", 0.3313, 0.002, 0.0155], ["C", 0.1634, 0.1651, 0.0151], ["C", 0.3263, 0.5002, 0.0137], ["C", 0.4969, 0.8364, 0.0103], ["C", 0.501, 0.3346, 0.0112], ["C", 0.6617, 0.6645, 0.0143], ["C", 0.8286, 0.9963, 0.0136], ["C", 0.6647, 0.1639, 0.0133], ["C", 0.833, 0.5009, 0.0147], ["C", 0.997, 0.8353, 0.0143], ["C", 0.9982, 0.3324, 0.0131], ["Si", 0.1666, 0.6658, 0.0572], ["Si", 0.3341, 0.0005, 0.0568], ["Si", 0.1657, 0.1665, 0.0566], ["Si", 0.3309, 0.4997, 0.0559], ["Si", 0.4997, 0.8349, 0.0547], ["Si", 0.5003, 0.3333, 0.0554], ["Si", 0.6653, 0.6662, 0.0571], ["Si", 0.832, 0.9995, 0.056], ["Si", 0.6657, 0.1652, 0.0556], ["Si", 0.8332, 0.4995, 0.0573], ["Si", 0.9997, 0.8342, 0.0574], ["Si", 0.0003, 0.3332, 0.0556], ["C", 0.1667, 0.5, 0.0704], ["C", 0.3333, 0.8333, 0.0704], ["C", 0.1667, 1.0, 0.0704], ["C", 0.3333, 0.3333, 0.0704], ["C", 0.5, 0.6667, 0.0704], ["C", 0.5, 0.1667, 0.0704], ["C", 0.6667, 0.5, 0.0704], ["C", 0.8333, 0.8333, 0.0704], ["C", 0.6667, 1.0, 0.0704], ["C", 0.8333, 0.3333, 0.0704], ["C", 0.0, 0.6667, 0.0704], ["C", 0.0, 0.1667, 0.0704], ["Si", 0.1667, 0.5, 0.1129], ["Si", 0.3333, 0.8333, 0.1129], ["Si", 0.1667, 1.0, 0.1129], ["Si", 0.3333, 0.3333, 0.1129], ["Si", 0.5, 0.6667, 0.1129], ["Si", 0.5, 0.1667, 0.1129], ["Si", 0.6667, 0.5, 0.1129], ["Si", 0.8333, 0.8333, 0.1129], ["Si", 0.6667, 1.0, 0.1129], ["Si", 0.8333, 0.3333, 0.1129], ["Si", 0.0, 0.6667, 0.1129], ["Si", 0.0, 0.1667, 0.1129], ["C", 0.1667, 0.6667, 0.127], ["C", 0.3333, 0.0, 0.127], ["C", 0.1667, 0.1667, 0.127], ["C", 0.3333, 0.5, 0.127], ["C", 0.5, 0.8333, 0.127], ["C", 0.5, 0.3333, 0.127], ["C", 0.6667, 0.6667, 0.127], ["C", 0.8333, 0.0, 0.127], ["C", 0.6667, 0.1667, 0.127], ["C", 0.8333, 0.5, 0.127], ["C", 0.0, 0.8333, 0.127], ["C", 0.0, 0.3333, 0.127], ["Si", 0.1667, 0.6667, 0.1693], ["Si", 0.3333, 0.0, 0.1693], ["Si", 0.1667, 0.1667, 0.1693], ["Si", 0.3333, 0.5, 0.1693], ["Si", 0.5, 0.8333, 0.1693], ["Si", 0.5, 0.3333, 0.1693], ["Si", 0.6667, 0.6667, 0.1693], ["Si", 0.8333, 0.0, 0.1693], ["Si", 0.6667, 0.1667, 0.1693], ["Si", 0.8333, 0.5, 0.1693], ["Si", 0.0, 0.8333, 0.1693], ["Si", 0.0, 0.3333, 0.1693], ["C", 1.0, 0.5, 0.1833], ["C", 0.1667, 0.8333, 0.1833], ["C", 0.0, 0.0, 0.1833], ["C", 0.1667, 0.3333, 0.1833], ["C", 0.3333, 0.6667, 0.1833], ["C", 0.3333, 0.1667, 0.1833], ["C", 0.5, 0.5, 0.1833], ["C", 0.6667, 0.8333, 0.1833], ["C", 0.5, 1.0, 0.1833], ["C", 0.6667, 0.3333, 0.1833], ["C", 0.8333, 0.6667, 0.1833], ["C", 0.8333, 0.1667, 0.1833], ["Si", 1.0, 0.5, 0.2257], ["Si", 0.1667, 0.8333, 0.2257], ["Si", 0.0, 0.0, 0.2257], ["Si", 0.1667, 0.3333, 0.2257], ["Si", 0.3333, 0.6667, 0.2257], ["Si", 0.3333, 0.1667, 0.2257], ["Si", 0.5, 0.5, 0.2257], ["Si", 0.6667, 0.8333, 0.2257], ["Si", 0.5, 1.0, 0.2257], ["Si", 0.6667, 0.3333, 0.2257], ["Si", 0.8333, 0.6667, 0.2257], ["Si", 0.8333, 0.1667, 0.2257], ["C", 0.1667, 0.6667, 0.2399], ["C", 0.3333, 0.0, 0.2399], ["C", 0.1667, 0.1667, 0.2399], ["C", 0.3333, 0.5, 0.2399], ["C", 0.5, 0.8333, 0.2399], ["C", 0.5, 0.3333, 0.2399], ["C", 0.6667, 0.6667, 0.2399], ["C", 0.8333, 0.0, 0.2399], ["C", 0.6667, 0.1667, 0.2399], ["C", 0.8333, 0.5, 0.2399], ["C", 0.0, 0.8333, 0.2399], ["C", 0.0, 0.3333, 0.2399], ["H", 0.1667, 0.6667, 0.2638], ["H", 0.3333, 0.0, 0.2638], ["H", 0.1667, 0.1667, 0.2638], ["H", 0.3333, 0.5, 0.2638], ["H", 0.5, 0.8333, 0.2638], ["H", 0.5, 0.3333, 0.2638], ["H", 0.6667, 0.6667, 0.2638], ["H", 0.8333, 0.0, 0.2638], ["H", 0.6667, 0.1667, 0.2638], ["H", 0.8333, 0.5, 0.2638], ["H", 0.0, 0.8333, 0.2638], ["H", 0.0, 0.3333, 0.2638], ["O", 0.8399, 0.1633, 0.6484], ["O", 0.5363, 0.6305, 0.8093], ["O", 0.5916, 0.5493, 0.7534], ["Si", 0.3574, 0.7242, 0.6865], ["N", 0.8095, 0.5126, 0.919], ["N", 0.9562, 0.7877, 0.8797], ["Si", 0.1406, 0.4395, 0.7659], ["Si", 0.8606, 0.4148, 0.9401], ["N", 0.663, 0.4034, 0.7121], ["Si", 0.0542, 0.4956, 0.6848], ["Si", 0.969, 0.1483, 0.6651], ["N", 0.6755, 0.8049, 0.9597], ["Si", 0.8405, 0.8899, 0.9413], ["Si", 0.8758, 0.2284, 0.7226], ["N", 0.0089, 0.5248, 0.962], ["O", 0.4178, 0.892, 0.6948], ["O", 0.4399, 0.6769, 0.9168], ["Si", 0.4217, 0.1279, 0.9348], ["Si", 0.2945, 0.742, 0.782], ["Si", 0.5597, 0.549, 0.8389], ["N", 0.2926, 0.4491, 0.7518], ["O", 0.4459, 0.3832, 0.8323], ["O", 0.0175, 0.3097, 0.8641], ["Al", 0.1698, 0.1573, 0.941], ["O", 0.7285, 0.5966, 0.842], ["Si", 0.7794, 0.4309, 0.6851], ["O", 0.5108, 0.6243, 0.8644], ["N", 0.7929, 0.1853, 0.7997], ["O", 0.6781, 0.8263, 0.6518], ["O", 0.2505, 0.0543, 0.9167], ["O", 0.1027, 0.3734, 0.8003], ["Si", 0.9339, 0.6898, 0.9112], ["O", 0.2494, 0.6943, 0.8164], ["Al", 0.6737, 0.2213, 0.7742], ["O", 0.6153, 0.5859, 0.9163], ["O", 0.9216, 0.1363, 0.7003], ["O", 0.2937, 0.6775, 0.9629], ["O", 0.0774, 0.8665, 0.7114], ["O", 0.509, 0.311, 0.9353], ["O", 0.1815, 0.6644, 0.6946], ["O", 0.9866, 0.0881, 0.8008], ["O", 0.5107, 0.0276, 0.6469], ["O", 0.1907, 0.1936, 0.8553], ["O", 0.7282, 0.336, 0.9648], ["O", 0.0457, 0.4863, 0.6487], ["Si", 0.2993, 0.4562, 0.7142], ["Si", 0.9295, 0.8146, 0.7295], ["Al", 0.1645, 0.8893, 0.8903], ["O", 0.4098, 0.6282, 0.7044], ["O", 0.4063, 0.1407, 0.8557], ["O", 0.8238, 0.9816, 0.9155], ["Si", 0.6613, 0.0981, 0.8257], ["O", 0.8446, 0.1547, 0.9629], ["Al", 0.5541, 0.2042, 0.7205], ["O", 0.6014, 0.922, 0.8291], ["N", 0.9818, 0.5754, 0.8474], ["O", 0.9503, 0.8169, 0.8175], ["O", 0.9632, 0.912, 0.7589], ["O", 0.3036, 0.1455, 0.9647], ["O", 0.7062, 0.1684, 0.7329], ["O", 0.5005, 0.4466, 0.6535], ["Si", 0.4075, 0.2889, 0.6736], ["Si", 0.6276, 0.4415, 0.9139], ["O", 0.1188, 0.2807, 0.6505], ["O", 0.818, 0.8203, 0.7034], ["Si", 0.373, 0.5912, 0.8849], ["O", 0.7474, 0.859, 0.7909], ["N", 0.7005, 0.211, 0.856], ["O", 0.5118, 0.1104, 0.9059], ["O", 0.2265, 0.8497, 0.8582], ["Al", 0.0903, 0.7662, 0.6839], ["O", 0.9939, 0.0084, 0.9627], ["Si", 0.7091, 0.5029, 0.7458], ["O", 0.1667, 0.8281, 0.9676], ["Si", 0.3266, 0.2069, 0.8342], ["N", 0.4356, 0.1537, 0.6888], ["N", 0.2142, 0.8754, 0.6542], ["O", 0.4838, 0.1543, 0.7561], ["Si", 0.3764, 0.0626, 0.7855], ["N", 0.9819, 0.2883, 0.753], ["O", 0.4755, 0.5296, 0.9646], ["Al", 0.4647, 0.5815, 0.7692], ["O", 0.1645, 0.6037, 0.763], ["O", 0.2576, 0.6276, 0.8708], ["O", 0.5352, 0.1021, 0.8038], ["O", 0.3371, 0.3413, 0.6992], ["N", 0.2836, 0.1253, 0.8016], ["Si", 0.9065, 0.6969, 0.8459], ["O", 0.9387, 0.5816, 0.6836], ["Si", 0.9584, 0.2178, 0.7905], ["Si", 0.5467, 0.6538, 0.9389], ["O", 0.2965, 0.8924, 0.7753], ["O", 0.1421, 0.4218, 0.6998], ["O", 0.5964, 0.3709, 0.8812], ["O", 0.4758, 0.048, 0.9614], ["O", 0.8804, 0.3125, 0.9159], ["Si", 0.5872, 0.8091, 0.8025], ["O", 0.8394, 0.7037, 0.6515], ["O", 0.8888, 0.3577, 0.6976], ["O", 0.8907, 0.7718, 0.9378], ["O", 0.7291, 0.4034, 0.7703], ["N", 0.4602, 0.7572, 0.7752], ["Si", 0.8226, 0.8351, 0.6674], ["O", 0.2852, 0.4184, 0.8909], ["O", 0.0761, 0.1915, 0.9106], ["N", 0.9679, 0.994, 0.6538], ["O", 0.3072, 0.1817, 0.6467], ["O", 0.7102, 0.3583, 0.6528], ["N", 0.1097, 0.7234, 0.9154], ["Al", 0.8968, 0.3739, 0.8577], ["Si", 0.9199, 0.9162, 0.7938], ["Si", 0.384, 0.9934, 0.6711], ["O", 0.8634, 0.6488, 0.74], ["Si", 0.1402, 0.2792, 0.8776], ["O", 0.1696, 0.3013, 0.9631], ["Si", 0.1748, 0.6852, 0.8485], ["Si", 0.1527, 0.6879, 0.949], ["O", 0.3562, 0.6864, 0.6515], ["Si", 0.5539, 0.2027, 0.8744], ["Al", 0.8995, 0.1646, 0.9251]]}, "definitions": "The barrier for holes is the channel's valence edge less the insulator's, and that for electrons is the insulator's conduction edge less the channel's. By our own rule, the glass's valence edge passes over one filled level for every 20 anions, which in oxides usually puts it 0.2 to 0.7 eV under the highest, and with nitrogen can put it further. Its conduction edge passes over up to as many empty levels that are spread over fewer than ten atoms.", "run_times": ["r²SCAN and HSE06 on the channel's crystal (8 atoms): 8 s on 16 vCPUs (Intel Xeon).", "melt, quench and vibrations of the glass with PET-MAD, 6 runs (120 atoms): 2,501 to 3,074 s each on 4 vCPUs (AMD EPYC).", "r²SCAN relaxation of the glass in the DFT code, 6 runs (120 atoms): 108 to 483 s each on 16 vCPUs (AMD EPYC, Intel Xeon).", "levels of the glass in the DFT code, once with HSE06 and twice with dielectric-dependent PBE0, 6 runs (120 atoms): 172 to 740 s each on 16 vCPUs (AMD EPYC, Intel Xeon).", "melt and quench of the insulator on the channel with PET-MAD, 10 runs (288 atoms): 874 to 2,252 s each on 16 vCPUs (AMD EPYC, Intel Xeon).", "r²SCAN relaxation of the stack in the DFT code, 10 runs (384 atoms): 168 to 975 s each on 16 vCPUs (AMD EPYC, Intel Xeon)."]}